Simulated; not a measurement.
{"formula": "FeAuAl2", "space_group": "P4/mmm", "property": "relaxed structure and formation energy", "method": {"name": "r²SCAN", "program": "our DFT code", "known_error": "On magnetic metals in our tests, it missed measured formation enthalpies by 0.08 eV per atom and volumes by 2% on average. Its competing phases and elements may have used any of our builds. Put on one zero, their energies agreed within 0.13 meV per atom in nine of ten, but about one magnetic run in fifty ended in another state."}, "notes": ["A learned potential took the relaxation's first steps, and DFT finished it. No distortion of lower symmetry was looked for, except any that an order of spins or orbitals brings, so the crystal may be unstable against one.", "The values with spin–orbit coupling rest on a further run, with no atom moved and the spins started along c. All the others leave it out. In our tests on six compounds, our DFT code and VASP differed by 0.01 eV per atom on average in the coupling's effect on the formation energy.", "The hull is built from a list of measured and predicted phases of these elements, in the same method. Most of those were relaxed by a learned potential and then loosely by DFT, which in a few left the potential's cell as it was.", "In our tests the cohesive energies of 22 transition metals missed by 0.4 eV per atom on average, and a compound carries its elements' errors in proportion.", "The states at the Fermi level are averaged over about 0.1 eV.", "The formation energy is relative to ferromagnetic bcc Fe, fcc Au and fcc Al.", "Our list of phases has no other structure of this formula, so none was compared.", "r²SCAN puts the magnetic metals Cr, Fe and Co too low in energy beside many of their compounds, so one that has been made can seem unstable, most of all where that element is among its competing phases. In our tests, the formation energies of CoSb, Co₂P, Zr₂Co, HfCo₂, FeGe, FeSi and Cr₃Si lay about 0.1 to 0.2 eV per atom above measured ones, but those of Pt's alloys with Cr or Fe (CrPt₃, FePt, FePt₃ and Fe₃Pt) lay about as far below.", "r²SCAN can give a metal moments that are too large, or that the real one lacks, and can choose the wrong order."], "values": {"formation_energy_eV_per_atom": -0.281, "energy_above_hull_meV_per_atom": 91, "cohesive_energy_eV_per_atom": 4.1, "band_gap_eV": 0.0, "states_at_fermi_level_per_eV_per_atom": 0.4, "unenhanced_sommerfeld_coefficient_mJ_per_K2_per_mol_of_atoms": 0.94, "density_g_per_cm3": 8.96, "volume_Å3_per_atom": 14.22, "magnetic_order": "antiferromagnetic", "kind_of_order_is_decided_in_this_method": true, "net_moment_μB_per_formula_unit": 0.0, "formation_energy_with_spin_orbit_eV_per_atom": -0.301, "band_gap_with_spin_orbit_eV": 0.0, "states_at_fermi_level_with_spin_orbit_per_eV_per_atom": 0.39, "dimensions_of_bonding": 3, "is_polar": false, "nearest_neighbours_Å": {"Au–Al": 2.65, "Fe–Al": 2.65}, "neighbours": {"Fe": "8 Al at 2.65 Å and 4 Au at 2.93 Å", "Au": "8 Al at 2.65 Å and 4 Fe at 2.93 Å", "Al": "4 Fe at 2.65 Å, 4 Au at 2.65 Å and 4 Al at 2.93 Å"}, "shortest_distances_of_other_pairs_Å": {"Fe–Fe": 3.31, "Au–Au": 3.31}, "lowest_mixture_of_other_formulas": [{"formula": "AuAl2", "space_group": "Fm-3m", "share_of_atoms": 0.575, "formation_energy_eV_per_atom": -0.483, "structure_is_from": "the Materials Project"}, {"formula": "Fe3Al", "space_group": "R-3m", "share_of_atoms": 0.333, "formation_energy_eV_per_atom": -0.188, "structure_is_from": "our own calculations"}, {"formula": "Au7Al4", "space_group": "P2_1/m", "share_of_atoms": 0.092, "formation_energy_eV_per_atom": -0.349, "structure_is_from": "our own calculations"}], "energy_above_that_mixture_meV_per_atom": 91}, "structure": {"cell": {"a": 4.145, "c": 3.311}, "sites": [["Fe", "1a", 0, 0, 0], ["Au", "1c", 0.5, 0.5, 0], ["Al", "2e", 0, 0.5, 0.5]], "relaxed_in": "r²SCAN", "before_relaxation": {"source": "a calculated one from the Alexandria database", "space_group": "P4/mmm", "cell": {"a": 4.118, "c": 3.365}, "sites": [["Fe", "1a", 0, 0, 0], ["Au", "1c", 0.5, 0.5, 0], ["Al", "2e", 0, 0.5, 0.5]]}}, "run_times": {"relaxation_and_ground_state": ["The learned potential PET-OMat, first guess at the structure, which DFT may not use (4 atoms): 8 s on 4 vCPUs (Intel Xeon).", "Our DFT code, r²SCAN single point, 19 runs: from 6 s (4 atoms, 504 k-points, light settings) to 33 s (8 atoms, 720 k-points, spin-polarised) on 4 vCPUs (Intel Xeon), summing to 4.3 min.", "Our DFT code, r²SCAN single point (16 atoms, 144 k-points, spin-polarised, light settings): 17 s on 16 vCPUs (Intel Xeon).", "Our DFT code, r²SCAN relaxation (4 atoms, 686 k-points, spin-polarised, 6 steps): 20 s on 4 vCPUs (Intel Xeon).", "Our DFT code, r²SCAN relaxation, 6 runs (spin-polarised): from 11 s (8 atoms, 7×7×7 k-mesh, 7 steps) to 43 s (16 atoms, 168 k-points, 7 steps) on 16 vCPUs (Intel Xeon), summing to 2.4 min.", "Our DFT code, r²SCAN single point with band energies (8 atoms, 720 k-points, bands at 194 k-points, spin-polarised): 23 s on 16 vCPUs (Intel Xeon).", "Our DFT code, r²SCAN single point with density of states (8 atoms, 6×6×6 k-mesh, 12×12×12 k-mesh for the density of states, spin-polarised): 26 s on 16 vCPUs (Intel Xeon).", "Our DFT code, r²SCAN+SOC single point with density of states (8 atoms, 6×6×6 k-mesh, 12×12×12 k-mesh for the density of states): 32 s on 16 vCPUs (Intel Xeon).", "Together these used 83 vCPU-minutes."]}}